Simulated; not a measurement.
{"formula": "TiPdSb", "space_group": "Pnma", "property": "electric field gradients and quadrupole couplings", "method": {"name": "r²SCAN", "program": "our DFT code", "known_error": "In our tests on 74 crystals, none a known magnet or with a U, 83 quadrupole couplings lay typically 10% from the measured ones, but small ones can be far off, and in four salts with nearly degenerate d orbitals Fe's Mössbauer splittings were mostly 1.6 to 3 times too large."}, "notes": ["The gradients are for atoms at rest. Vzz is the tensor's principal value of largest size. A coupling is the size of eQVzz/h, for the isotope's tabulated quadrupole moment Q (Stone, IAEA, INDC(NDS)-0833, 2021).", "Spin–orbit coupling is left out, which can move the gradients at and beside Sb. In our tests it moved some heavy elements' by next to nothing, and Bi's in Bi₂Se₃ by over half.", "The gradient at Pd is what is left of large parts that cancel. In our repeats of gradients over 0.3 × 10²¹ V/m² that passed our other checks, our DFT code's and VASP's sizes differed by over a quarter at 3 of 36 sites of Pd and 12 of 55 of Pt.", "The gradients are those of the magnetic state, whose order, uneven filling of the orbitals or slight distortion can give a site a gradient or an asymmetry that the structure's symmetry forbids. Where it makes a site's atoms differ, the largest is given. An NQR line leaves out the hyperfine field of that order, which would split it.", "The remaining notes are on the crystal's structure and ground state.", "r²SCAN can give a metal moments that are too large, or that the real one lacks, and can choose the wrong order."], "caution": "Some of these results are doubtful; see the notes after them.", "values": {"sites": {"Ti": {"Vzz_1e21_V_per_m2": -2.12, "asymmetry": 0.52, "isotope": "49Ti", "quadrupole_coupling_size_MHz": 12.7, "highest_NQR_line_MHz": 2.64}, "Pd": {"Vzz_1e21_V_per_m2": -0.93, "asymmetry": 0.95, "isotope": "105Pd", "quadrupole_coupling_size_MHz": 14.8, "highest_NQR_line_MHz": 3.95}, "Sb": {"Vzz_1e21_V_per_m2": 8.05, "asymmetry": 0.39, "Vzz_axis": "at 32° to its shortest bond (to Pd)", "isotope": "121Sb", "quadrupole_coupling_size_MHz": 106, "highest_NQR_line_MHz": 30.8}}}, "structure": {"cell": {"a": 6.632, "b": 4.216, "c": 7.883}, "sites": [["Ti", "4c", 0.0351, 0.25, 0.1943], ["Pd", "4c", 0.1377, 0.25, 0.5597], ["Sb", "4c", 0.2357, 0.25, 0.8823]], "relaxed_in": "r²SCAN", "starting_structure": "a calculated one from the Alexandria database"}, "ground_state": {"method": "r²SCAN", "program": "our DFT code", "energy_above_hull_meV_per_atom": 74, "magnetic_order": "ferromagnetic"}, "notes_on_the_results": {"notes": ["By Löwdin's projections, Sb's p orbital along the axis of Vzz holds 1.24 electrons, and the two across it 1.30 each on average. These counts move charge from anions to cations, so they compare only between sites with like neighbours, and to about 0.03 electron. In our tests an imbalance of under 0.2 electron followed the gradient poorly.", "At Ti and Pd, a coarser mesh of k-points may change the gradient by up to a quarter, or by 0.04 × 10²¹ V/m² where it is small.", "Where the asymmetry is near 1, Vzz's sign and axis say little."]}, "run_times": {"this_property": ["Our DFT code, r²SCAN single point with electric field gradients, 2 runs (12 atoms, spin-polarised): 60 s (420 k-points) and 1.9 min (840 k-points) on 16 vCPUs (Intel Xeon).", "Our DFT code, r²SCAN single point (12 atoms, 512 k-points, spin-polarised): 86 s on 16 vCPUs (Intel Xeon).", "Together these used 70 vCPU-minutes."]}}